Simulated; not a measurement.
{"formula": "Ca2SiS4", "space_group": "Pnma", "property": "point defect", "of": {"defect": "interstitial Si"}, "method": {"name": "r²SCAN supercell at one k-point, searched from several starting structures in PBEsol, corrected for its size, and set against HSE06's band edges", "program": "VASP 6.6.1, with our DFT code for the band edges and the permittivity, and pydefect 0.10.1 for the correction"}, "notes": ["Charges from +4 to −2 were calculated, in a supercell of 56 atoms whose images lie 10.3 Å apart. There, at one mean-value k-point, away from Γ, VASP relaxed 26 defect structures with PBEsol, and then, with r²SCAN, the best at each charge that the defect held. A relaxation stops, often at its first step in the second functional, once it is predicted to gain under 4 meV more in the first or 8 meV in the second, and that gain is counted. One that runs out of steps may have up to 50 meV left. The size correction (after Kumagai and Oba) uses a static permittivity of 7.5 to 8.0 by axis.", "The remaining notes are on the crystal's structure and ground state.", "The gap in r²SCAN is typically 20 to 30% too narrow, by our tests."], "caution": "Some of these results are doubtful; see the notes after them.", "structure": {"cell": {"a": 13.585, "b": 8.19, "c": 6.218}, "sites": [["Ca", "4a", 0, 0, 0], ["Ca", "4c", 0.227, 0.25, 0.4828], ["Si", "4c", 0.4067, 0.25, 0.9055], ["S", "4c", 0.0532, 0.25, 0.7223], ["S", "4c", 0.4074, 0.25, 0.2455], ["S", "8d", 0.167, 0.5438, 0.2688]], "relaxed_in": "r²SCAN", "starting_structure": "a calculated one from the Materials Project"}, "values": {"host_band_gap_eV": 4.25, "stable_charges": [4, 2, 1, 0, -1, -2], "transition_levels": [{"charges": "+4/+2", "above_valence_band_eV": 0.78, "below_conduction_band_eV": 3.47}, {"charges": "+2/+1", "above_valence_band_eV": 1.98, "below_conduction_band_eV": 2.27}, {"charges": "+1/0", "above_valence_band_eV": 1.98, "below_conduction_band_eV": 2.27}, {"charges": "0/-1", "above_valence_band_eV": 2.85, "below_conduction_band_eV": 1.4}, {"charges": "-1/-2", "above_valence_band_eV": 3.6, "below_conduction_band_eV": 0.65}], "formation_energy_with_fermi_level_at_valence_band_top_eV": {"+4": -2.32, "+3": -1.11, "+2": -0.76, "+1": 1.23, "0": 3.21, "-1": 6.06, "-2": 9.66}, "formation_energy_with_fermi_level_in_mid_gap_eV": 3.21, "growth_for_these_energies": {"favours_the_defect": "most", "chemical_potentials_from_elements_at_0_K_eV": {"Si": 0.0}, "in_equilibrium_with": ["elemental Si"]}, "opposite_growth": {"chemical_potentials_from_elements_at_0_K_eV": {"Si": -2.56}, "in_equilibrium_with": ["elemental S", "solid CaS from the Materials Project"], "adds_to_formation_energy_eV": 2.56}, "unpaired_electrons": {"+4": 0, "+2": 0, "+1": 1, "0": 0, "-1": 1, "-2": 0}, "capture_of_a_carrier": {"charge_before": 1, "captures": "electron", "zero_phonon_line_eV": 2.27, "relaxation_energy_eV": 1.17, "mean_phonon_energy_meV": null, "huang_rhys_factor": null, "classical_barrier_to_nonradiative_capture_eV": null, "emission_peak_if_radiative_eV": 1.1, "emission_width_at_300_K_eV": 0.59}}, "ground_state": {"method": "r²SCAN", "program": "our DFT code", "energy_above_hull_meV_per_atom": 0, "magnetic_order": "none"}, "notes_on_the_results": {"notes": ["Aligned by the mean electrostatic potential, HSE06's valence-band top lies 0.44 eV below r²SCAN's, and its conduction-band bottom 0.26 eV above r²SCAN's, whose gap is 3.55 eV with the supercell's settings. Unless it is said below, a deep level stays put while those edges move, so its depth changes by that edge's shift.", "The level (+4/+2) takes more than one electron at once (negative U), and there the charge +3 lies 0.42 eV higher.", "At a charge of +2, it has 3 S at 2.36 Å and 1 Si at 2.81 Å. At a charge of +1, with one unpaired electron and 51% of the atoms' spin on one Si, it has 3 S at 2.35 to 2.86 Å and 1 Si at 2.73 Å. At a charge of +4, it has 4 S at 2.14 to 2.18 Å, and one Ca atom has moved 1.3 Å away from it. At a charge of 0, it has 1 S at 2.11 Å and 1 Si at 2.30 Å, and one S atom has moved 1.3 Å away from it. At a charge of −1, with one unpaired electron and 52% of the atoms' spin on one Si, it has 1 S at 2.18 Å and 1 Si at 2.25 Å, and one S atom has moved 1.5 Å away from it.", "At a charge of +1 the defect can capture an electron from the conduction-band bottom, which frees 2.27 eV. The atoms then rearrange, by 25.6 amu^½ Å in mass-weighted distance, and give 1.17 eV to phonons, so the emission peaks at 1.10 eV. Of that relaxation, 0.17 eV is the correction for the cell's size, mostly for the ions' polarisation beyond it. The motion and its forces are only those within the cell. An atom moves by 1.5 Å or more, so that distance is too long if a like site lies nearer. By the forces that set off that motion, the phonons' mean energy is 19 meV, and so the Huang–Rhys factor is 62. That makes the band 0.35 eV wide at half its height in the cold, and 0.59 eV at 300 K. The two states' parabolas cross 0.26 eV up, which is the classical barrier to capture without light. Any error in HSE06's gap passes into these energies. One pair of parabolas doesn't describe so long a move, so the phonons' energy, the Huang–Rhys factor and the barrier can't be trusted. In our tests in GaN, this method's emission peaks were 0.15 to 0.9 eV too low.", "With the Fermi level less than 0.58 eV above the valence-band top its energy is below zero, so it would form until it had pushed the Fermi level back.", "The size correction reaches 3.7 eV, so the energy at a charge of +4 and +3 is less sure. The charge +1 is stable by only 0.01 eV, which is within this method's error, so it may not be stable at all. Its structure at a charge of −2 isn't described here, and may differ by bonds that are broken or made. Each charge's spin was chosen at a k-point that splits degenerate levels, and in PBEsol unless another came close there, so a higher one may be the true one. Only its likeliest places were calculated, so a lower one may have been missed. Only the nearest neighbours are listed, so longer bonds may be left out. HSE06 often makes so wide a gap too narrow, by a few tenths of an eV or, in the widest, by over 2 eV, so levels may lie further from one edge or both than is given, and one just inside the true gap may be missed. The edges' error also passes into the formation energies of charged states, and of those with a shallow or localised carrier.", "The remaining notes are on the crystal's structure and ground state.", "Learned potentials relaxed some other structures of this formula and put them higher, and DFT didn't calculate them, so one may still be lower."], "on_the_method": {"known_error": "This sort of defect wasn't checked systematically, but donors' levels deeper than 0.1 eV were 0.4 eV from measured ones on average, and anion vacancies' 0.6 eV; formation energies were 0.5 eV off for Schottky and Frenkel pairs, nearly all in halides, and a like calculation of neutral oxygen vacancies was 0.8 eV off."}}, "run_times": {"this_property": ["Our DFT code, r²SCAN single point (28 atoms, 18 k-points): 15 s on 4 vCPUs (Intel Xeon 6975P-C).", "Our DFT code, HSE06 single point with band energies (28 atoms, 8 k-points, bands at 1 k-point): 2.2 min on 16 vCPUs (AMD EPYC).", "Our DFT code, r²SCAN single point with band energies (28 atoms, 32 k-points, bands at 4 k-points): 11 s on 16 vCPUs (AMD EPYC).", "Our DFT code, r²SCAN DFPT Γ-point phonons, permittivity and Born charges with their ground state (28 atoms, 18 k-points, further k-points of its own for the field's response): 91 s on 16 vCPUs (AMD EPYC).", "pydefect, finite-size charge corrections, 28 runs: 2 to 3 s each on 4 vCPUs (AMD EPYC), summing to 60 s.", "Its runs, timed or not, include those on the perfect crystal, and any on an element, but not those behind its hull of competing phases."]}}